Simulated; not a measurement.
{"formula": "Sr2MgRhO6", "space_group": "I4/m", "property": "magnetic ground state among collinear orders", "method": {"name": "r²SCAN", "program": "dft", "known_error": "On insulators without a U in our tests, it told rightly whether a magnet has a net moment or is an antiferromagnet in 124 of 135, missed measured ordered moments by 0.4 μB on average, and gave an order to 9 of 22 that really have none. Its competing phases and elements may have used one too. Put on one zero, their energies agreed within 0.13 meV per atom in nine of ten, but about one magnetic run in fifty ended in another state."}, "notes": ["The moments are spins alone, and a site's is that within a sphere whose radius is about 0.4 of its atom's shortest bond. That holds only a third to three quarters of a 4d or 5d ion's spin.", "A label such as O2 counts that element's sites, in the structure's order."], "caution": "Some of these results are doubtful; see the notes after them.", "values": {"magnetic_order": "antiferromagnetic", "kind_of_order_is_decided_in_this_method": true, "net_moment_μB_per_formula_unit": 0.0, "site_moments_μB": {"Rh": [1.21, -1.21], "O2": [0.19, -0.19], "O1": [0.14, -0.14]}, "list_of_orders": [{"order": "the ground state's order (spins opposed in 3/5 of the Rh–Rh pairs at 5.56 Å and all at 5.59 Å)", "energy_meV_per_magnetic_atom": -55}, {"order": "spins opposed in 4/5 of the Rh–Rh pairs at 5.56 Å and none at 5.59 Å", "energy_meV_per_magnetic_atom": -53}, {"order": "spins opposed in 3/5 of the Rh–Rh pairs at 5.56 Å and none at 5.59 Å", "energy_meV_per_magnetic_atom": -46}, {"order": "spins opposed in 2/5 of the Rh–Rh pairs at 5.56 Å and all at 5.59 Å", "energy_meV_per_magnetic_atom": -41}, {"order": "parallel spins", "energy_meV_per_magnetic_atom": 0}]}, "structure": {"cell": {"a": 5.534, "c": 7.922}, "sites": [["Sr", "4d", 0, 0.5, 0.25], ["Mg", "2a", 0, 0, 0], ["Rh", "2b", 0, 0, 0.5], ["O", "4e", 0, 0, 0.2576], ["O", "8h", 0.2241, 0.2914, 0]], "relaxed_in": "r²SCAN", "starting_structure": "a calculated one from the Alexandria database"}, "ground_state": {"method": "r²SCAN", "program": "dft", "energy_above_hull_meV_per_atom": 0}, "notes_on_the_results": {"notes": ["By their coarse meshes of k-points, the list's energies can be several meV off.", "The crystal's relaxation began in space group P2_1/c with 20 atoms in the primitive cell, and ended within 0.03 Å of the higher symmetry of space group I4/m.", "Spins are parallel out to 5.53 Å, and opposed in all of the Rh–Rh pairs at 5.57 Å and in none at 7.83 Å. The spins form alternating (001) layers, 4.0 Å apart.", "This is the lowest state found from nine collinear starts. The list's distances and energies, per Rh, are from rougher runs with fewer k-points, on the structure relaxed from parallel spins. With the two compared states relaxed and with the full k-points, this state lies 59 meV per Rh below parallel spins. The list leaves out further states, from −29 up.", "Without a U, the gap in r²SCAN of a compound with moments on an open d shell can be several times too narrow.", "The ground state leaves out spin–orbit coupling, which is strong on Rh, and can change or remove the moments, and with them the order and any gap."]}}